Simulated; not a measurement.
{"formula": "AgZr3S6", "space_group": "R-3", "property": "plasma frequency and Fermi velocity", "method": {"name": "r²SCAN", "program": "The DFT code and BoltzTraP2 26.3.1", "known_error": "In our tests on 28 metals, its plasma frequencies missed the measured ones by 13% in the median and were mostly too high, most of all in the magnets Fe and FeSn, at 1.7 and 2.6 times the measured."}, "notes": ["BoltzTraP2 interpolated the bands from 455 irreducible k-points. The sums over the Fermi surface are at 300 K, without spin–orbit coupling. The plasma frequency is Drude's, unscreened. All electrons are taken to have one mean free path λ, which isn't calculated. Correlations that make electrons heavier are left out."], "values": {"plasma_frequency_eV": 2.28, "rms_fermi_velocity_1e5_m_per_s": 3.75, "resistivity_times_mean_free_path_1e-16_ohm_m2": 37.4, "lowest_plasma_frequency_eV": 1.06, "highest_plasma_frequency_eV": 2.7, "resistivity_times_mean_free_path_along_best_axis_1e-16_ohm_m2": 27.2, "resistivity_times_mean_free_path_along_worst_axis_1e-16_ohm_m2": 152}, "structure": {"cell": {"a": 6.335, "c": 19.215}, "sites": [["Ag", "3a", 0, 0, 0], ["Zr", "3b", 0, 0, 0.5], ["Zr", "6c", 0, 0, 0.1687], ["S", "18f", -0.0012, 0.3331, 0.9108]], "relaxed_in": "r²SCAN", "starting_structure": "a calculated one from the Open Quantum Materials Database"}, "ground_state": {"method": "r²SCAN", "program": "dft", "energy_above_hull_meV_per_atom": 39, "magnetic_order": "none"}, "notes_on_the_results": {"notes": ["The plasma frequency is 2.70 eV in the ab plane and 1.06 along c, with a root mean square of 2.28. On their own k-mesh, these sums have 0.32 states per eV and atom at the Fermi level.", "The resistivity times λ is 27.2 × 10⁻¹⁶ Ω m² in the ab plane and 152 along c, with a harmonic mean of 37.4."]}, "run_times": {"this_property": ["r²SCAN single point with band energies, 5 runs (10 atoms, 200 k-points): from 7 s (bands at 74 k-points) to 15 s (bands at 455 k-points) on 16 vCPUs (AMD EPYC), summing to 59 s.", "BoltzTraP2, band interpolation and Boltzmann transport, 3 runs (10 atoms, 3 bands): from 2 s (74 irreducible k-points) to 3 s (455 irreducible k-points) on 4 vCPUs (AMD EPYC), summing to 8 s.", "Together these used 16 vCPU-minutes."]}}